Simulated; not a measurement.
{"series": "on β-Si₃N₄(0001) with 6.0 NH₂ and 6.0 NH per nm²: first HfL₄ binds at N–H and loses L as HL; and in this step N₂H₄ replaces the grafted group's L with NHNH₂, releasing HL", "what_changes": "the ligand L", "about": "These values are gathered from the members' own records, and the series may have further members that aren't given here. A pair of members is compared in the methods that have both. The methods disagree on it if two put it in opposite orders, each by more than any stated margin, and it's otherwise too close to tell if one is within that margin. Signs are counted likewise. A percentage is null where the mean size is within the margin. Agreement between methods doesn't show that they're right.", "quantities": [{"quantity": "the barrier from the lowest earlier minimum on the surface to the saddle, in eV", "methods_and_checks": ["Plane-wave PAW DFT on slabs in the DFT code, with no zero-point terms. A learned potential proposed the structures, r²SCAN+rVV10 converged them, and any other method is a single point on those. This sort of step missed our check against measurements. Against 4 measured apparent activation energies, of silanes with silica's OH and of water with Al–CH₃, with zero-point terms added, r²SCAN+rVV10 was off by 0.27 eV on average (31% of their mean size), and too low in 2. On the same structures the error was 0.26 eV (30%) in HSE06-D3(BJ), 0.28 eV (33%) in rev-vdW-DF2, 0.48 eV (56%) in RPBE. Of 5 differences over 0.3 eV between those cases, r²SCAN+rVV10 had the right sign in 3, and was off by 0.45 eV (55%) on average. One reference was measured in supercritical CO₂, and one is our slope through two measured rates. No barrier of a metal precursor, or on a nitride, was checked. As a rough test of energies, one molecule's ligand exchanges in r²SCAN+rVV10 released this share of a whole cycle's measured heat, which includes the film's condensation: 72% for Al₂O₃. RPBE has no dispersion term, so can put a state that dispersion binds, as it does a large adsorbed molecule, far too high. The methods' agreement is therefore also counted without it."], "members": [{"member": "Cl", "note": "Its own record lists a doubt.", "r²SCAN+rVV10": 1.21, "HSE06-D3(BJ)": 1.2, "rev-vdW-DF2": 1.12, "RPBE": 1.47, "ωB97M-V": 1.5}, {"member": "NEtMe", "note": "Its own record lists a doubt.", "r²SCAN+rVV10": 1.08, "HSE06-D3(BJ)": 1.1, "rev-vdW-DF2": 1.04, "RPBE": 1.3, "ωB97M-V": 1.18}, {"member": "NMe₂", "r²SCAN+rVV10": 1.01, "HSE06-D3(BJ)": 1.0, "rev-vdW-DF2": 0.94, "RPBE": 0.84, "ωB97M-V": 1.13}], "agreement": {"margin": 0.03, "all methods but RPBE": {"on_each_member's_sign": {"agree": 3, "disagree": 0}, "on_each_pair's_order": {"agree": 3, "disagree": 0}}, "all methods": {"on_each_member's_sign": {"agree": 3, "disagree": 0}, "on_each_pair's_order": {"agree": 3, "disagree": 0}}, "HSE06-D3(BJ) against r²SCAN+rVV10": {"on_each_member's_sign": {"agree": 3, "disagree": 0}, "on_each_pair's_order": {"agree": 3, "disagree": 0}, "mean_difference": 0.0, "mean_absolute_difference_as_percent_of_the_mean_size": 1.2, "mean_absolute_difference_in_changes_between_members_as_percent_of_their_mean_size": 15.0}, "rev-vdW-DF2 against r²SCAN+rVV10": {"on_each_member's_sign": {"agree": 3, "disagree": 0}, "on_each_pair's_order": {"agree": 3, "disagree": 0}, "mean_difference": -0.0667, "mean_absolute_difference_as_percent_of_the_mean_size": 6.1, "mean_absolute_difference_in_changes_between_members_as_percent_of_their_mean_size": 25.0}, "ωB97M-V against r²SCAN+rVV10": {"on_each_member's_sign": {"agree": 3, "disagree": 0}, "on_each_pair's_order": {"agree": 3, "disagree": 0}, "mean_difference": 0.17, "mean_absolute_difference_as_percent_of_the_mean_size": 15.5, "mean_absolute_difference_in_changes_between_members_as_percent_of_their_mean_size": 95.0}, "RPBE against r²SCAN+rVV10": {"on_each_member's_sign": {"agree": 3, "disagree": 0}, "on_each_pair's_order": {"agree": 3, "disagree": 0}, "mean_difference": 0.103, "mean_absolute_difference_as_percent_of_the_mean_size": 19.7, "mean_absolute_difference_in_changes_between_members_as_percent_of_their_mean_size": 215.0}}}, {"quantity": "the largest rise on the whole way from the reactants to the products, any desorption included, in eV", "methods_and_checks": ["Plane-wave PAW DFT on slabs in the DFT code, with no zero-point terms. A learned potential proposed the structures, r²SCAN+rVV10 converged them, and any other method is a single point on those. This sort of step missed our check against measurements. Against 4 measured apparent activation energies, of silanes with silica's OH and of water with Al–CH₃, with zero-point terms added, r²SCAN+rVV10 was off by 0.27 eV on average (31% of their mean size), and too low in 2. On the same structures the error was 0.26 eV (30%) in HSE06-D3(BJ), 0.28 eV (33%) in rev-vdW-DF2, 0.48 eV (56%) in RPBE. Of 5 differences over 0.3 eV between those cases, r²SCAN+rVV10 had the right sign in 3, and was off by 0.45 eV (55%) on average. One reference was measured in supercritical CO₂, and one is our slope through two measured rates. No barrier of a metal precursor, or on a nitride, was checked. As a rough test of energies, one molecule's ligand exchanges in r²SCAN+rVV10 released this share of a whole cycle's measured heat, which includes the film's condensation: 72% for Al₂O₃. RPBE has no dispersion term, so can put a state that dispersion binds, as it does a large adsorbed molecule, far too high. The methods' agreement is therefore also counted without it."], "members": [{"member": "Cl", "note": "Its own record lists a doubt.", "r²SCAN+rVV10": 1.68, "HSE06-D3(BJ)": 1.7, "rev-vdW-DF2": 1.55, "RPBE": 1.47, "ωB97M-V": 1.69}, {"member": "NEtMe", "note": "Its own record lists a doubt.", "r²SCAN+rVV10": 1.08, "HSE06-D3(BJ)": 1.1, "rev-vdW-DF2": 1.04, "RPBE": 1.3, "ωB97M-V": 1.18}, {"member": "NMe₂", "r²SCAN+rVV10": 1.01, "HSE06-D3(BJ)": 1.0, "rev-vdW-DF2": 0.94, "RPBE": 0.84, "ωB97M-V": 1.13}], "agreement": {"margin": 0.03, "all methods but RPBE": {"on_each_member's_sign": {"agree": 3, "disagree": 0}, "on_each_pair's_order": {"agree": 3, "disagree": 0}}, "all methods": {"on_each_member's_sign": {"agree": 3, "disagree": 0}, "on_each_pair's_order": {"agree": 3, "disagree": 0}}, "HSE06-D3(BJ) against r²SCAN+rVV10": {"on_each_member's_sign": {"agree": 3, "disagree": 0}, "on_each_pair's_order": {"agree": 3, "disagree": 0}, "mean_difference": 0.01, "mean_absolute_difference_as_percent_of_the_mean_size": 1.3, "mean_absolute_difference_in_changes_between_members_as_percent_of_their_mean_size": 4.5}, "rev-vdW-DF2 against r²SCAN+rVV10": {"on_each_member's_sign": {"agree": 3, "disagree": 0}, "on_each_pair's_order": {"agree": 3, "disagree": 0}, "mean_difference": -0.08, "mean_absolute_difference_as_percent_of_the_mean_size": 6.4, "mean_absolute_difference_in_changes_between_members_as_percent_of_their_mean_size": 13.4}, "ωB97M-V against r²SCAN+rVV10": {"on_each_member's_sign": {"agree": 3, "disagree": 0}, "on_each_pair's_order": {"agree": 3, "disagree": 0}, "mean_difference": 0.0767, "mean_absolute_difference_as_percent_of_the_mean_size": 6.1, "mean_absolute_difference_in_changes_between_members_as_percent_of_their_mean_size": 16.4}, "RPBE against r²SCAN+rVV10": {"on_each_member's_sign": {"agree": 3, "disagree": 0}, "on_each_pair's_order": {"agree": 3, "disagree": 0}, "mean_difference": -0.0533, "mean_absolute_difference_as_percent_of_the_mean_size": 15.9, "mean_absolute_difference_in_changes_between_members_as_percent_of_their_mean_size": 64.2}}}, {"quantity": "the saddle's energy from the gas, in eV", "methods_and_checks": ["Plane-wave PAW DFT on slabs in the DFT code, with no zero-point terms. A learned potential proposed the structures, r²SCAN+rVV10 converged them, and any other method is a single point on those. This sort of step missed our check against measurements. Against 4 measured apparent activation energies, of silanes with silica's OH and of water with Al–CH₃, with zero-point terms added, r²SCAN+rVV10 was off by 0.27 eV on average (31% of their mean size), and too low in 2. On the same structures the error was 0.26 eV (30%) in HSE06-D3(BJ), 0.28 eV (33%) in rev-vdW-DF2, 0.48 eV (56%) in RPBE. Of 5 differences over 0.3 eV between those cases, r²SCAN+rVV10 had the right sign in 3, and was off by 0.45 eV (55%) on average. One reference was measured in supercritical CO₂, and one is our slope through two measured rates. No barrier of a metal precursor, or on a nitride, was checked. As a rough test of energies, one molecule's ligand exchanges in r²SCAN+rVV10 released this share of a whole cycle's measured heat, which includes the film's condensation: 72% for Al₂O₃. RPBE has no dispersion term, so can put a state that dispersion binds, as it does a large adsorbed molecule, far too high. The methods' agreement is therefore also counted without it."], "members": [{"member": "Cl", "note": "Its own record lists a doubt.", "r²SCAN+rVV10": 0.45, "HSE06-D3(BJ)": 0.5, "rev-vdW-DF2": 0.46, "RPBE": 1.36, "ωB97M-V": 0.8}, {"member": "NEtMe", "note": "Its own record lists a doubt.", "r²SCAN+rVV10": 0.23, "HSE06-D3(BJ)": 0.3, "rev-vdW-DF2": 0.29, "RPBE": 0.95, "ωB97M-V": 0.42}, {"member": "NMe₂", "r²SCAN+rVV10": 0.07, "HSE06-D3(BJ)": 0.12, "rev-vdW-DF2": 0.1, "RPBE": 0.58, "ωB97M-V": 0.25}], "agreement": {"margin": 0.03, "all methods but RPBE": {"on_each_member's_sign": {"agree": 3, "disagree": 0}, "on_each_pair's_order": {"agree": 3, "disagree": 0}}, "all methods": {"on_each_member's_sign": {"agree": 3, "disagree": 0}, "on_each_pair's_order": {"agree": 3, "disagree": 0}}, "HSE06-D3(BJ) against r²SCAN+rVV10": {"on_each_member's_sign": {"agree": 3, "disagree": 0}, "on_each_pair's_order": {"agree": 3, "disagree": 0}, "mean_difference": 0.0567, "mean_absolute_difference_as_percent_of_the_mean_size": 22.7, "mean_absolute_difference_in_changes_between_members_as_percent_of_their_mean_size": 5.3}, "rev-vdW-DF2 against r²SCAN+rVV10": {"on_each_member's_sign": {"agree": 3, "disagree": 0}, "on_each_pair's_order": {"agree": 3, "disagree": 0}, "mean_difference": 0.0333, "mean_absolute_difference_as_percent_of_the_mean_size": 13.3, "mean_absolute_difference_in_changes_between_members_as_percent_of_their_mean_size": 13.2}, "ωB97M-V against r²SCAN+rVV10": {"on_each_member's_sign": {"agree": 3, "disagree": 0}, "on_each_pair's_order": {"agree": 3, "disagree": 0}, "mean_difference": 0.24, "mean_absolute_difference_as_percent_of_the_mean_size": 96.0, "mean_absolute_difference_in_changes_between_members_as_percent_of_their_mean_size": 44.7}, "RPBE against r²SCAN+rVV10": {"on_each_member's_sign": {"agree": 3, "disagree": 0}, "on_each_pair's_order": {"agree": 3, "disagree": 0}, "mean_difference": 0.713, "mean_absolute_difference_as_percent_of_the_mean_size": 285.3, "mean_absolute_difference_in_changes_between_members_as_percent_of_their_mean_size": 105.3}}}, {"quantity": "the adsorption energy, in eV", "methods_and_checks": ["Plane-wave PAW DFT on slabs in the DFT code, with no zero-point terms. A learned potential proposed the structures, r²SCAN+rVV10 converged them, and any other method is a single point on those. This sort of step missed our check against measurements. Against 4 measured apparent activation energies, of silanes with silica's OH and of water with Al–CH₃, with zero-point terms added, r²SCAN+rVV10 was off by 0.27 eV on average (31% of their mean size), and too low in 2. On the same structures the error was 0.26 eV (30%) in HSE06-D3(BJ), 0.28 eV (33%) in rev-vdW-DF2, 0.48 eV (56%) in RPBE. Of 5 differences over 0.3 eV between those cases, r²SCAN+rVV10 had the right sign in 3, and was off by 0.45 eV (55%) on average. One reference was measured in supercritical CO₂, and one is our slope through two measured rates. No barrier of a metal precursor, or on a nitride, was checked. As a rough test of energies, one molecule's ligand exchanges in r²SCAN+rVV10 released this share of a whole cycle's measured heat, which includes the film's condensation: 72% for Al₂O₃. RPBE has no dispersion term, so can put a state that dispersion binds, as it does a large adsorbed molecule, far too high. The methods' agreement is therefore also counted without it."], "members": [{"member": "Cl", "note": "Its own record lists a doubt.", "r²SCAN+rVV10": -0.72, "HSE06-D3(BJ)": -0.7, "rev-vdW-DF2": -0.66, "RPBE": -0.11, "ωB97M-V": -0.7}, {"member": "NEtMe", "note": "Its own record lists a doubt. In its adsorbed state a bond of the surface's own has already changed.", "r²SCAN+rVV10": -0.85, "HSE06-D3(BJ)": -0.8, "rev-vdW-DF2": -0.76, "RPBE": -0.35, "ωB97M-V": -0.76}, {"member": "NMe₂", "note": "In its adsorbed state a bond of the surface's own has already changed.", "r²SCAN+rVV10": -0.94, "HSE06-D3(BJ)": -0.88, "rev-vdW-DF2": -0.84, "RPBE": -0.26, "ωB97M-V": -0.87}], "agreement": {"margin": 0.03, "all methods but RPBE": {"on_each_member's_sign": {"agree": 3, "disagree": 0}, "on_each_pair's_order": {"agree": 3, "disagree": 0}}, "all methods": {"on_each_member's_sign": {"agree": 3, "disagree": 0}, "on_each_pair's_order": {"agree": 2, "disagree": 1}}, "HSE06-D3(BJ) against r²SCAN+rVV10": {"on_each_member's_sign": {"agree": 3, "disagree": 0}, "on_each_pair's_order": {"agree": 3, "disagree": 0}, "mean_difference": 0.0433, "mean_absolute_difference_as_percent_of_the_mean_size": 5.2, "mean_absolute_difference_in_changes_between_members_as_percent_of_their_mean_size": 18.2}, "rev-vdW-DF2 against r²SCAN+rVV10": {"on_each_member's_sign": {"agree": 3, "disagree": 0}, "on_each_pair's_order": {"agree": 3, "disagree": 0}, "mean_difference": 0.0833, "mean_absolute_difference_as_percent_of_the_mean_size": 10.0, "mean_absolute_difference_in_changes_between_members_as_percent_of_their_mean_size": 18.2}, "ωB97M-V against r²SCAN+rVV10": {"on_each_member's_sign": {"agree": 3, "disagree": 0}, "on_each_pair's_order": {"agree": 3, "disagree": 0}, "mean_difference": 0.06, "mean_absolute_difference_as_percent_of_the_mean_size": 7.2, "mean_absolute_difference_in_changes_between_members_as_percent_of_their_mean_size": 31.8}, "RPBE against r²SCAN+rVV10": {"on_each_member's_sign": {"agree": 3, "disagree": 0}, "on_each_pair's_order": {"agree": 2, "disagree": 1}, "mean_difference": 0.597, "mean_absolute_difference_as_percent_of_the_mean_size": 71.3, "mean_absolute_difference_in_changes_between_members_as_percent_of_their_mean_size": 81.8}}}, {"quantity": "the reaction energy, in eV", "methods_and_checks": ["Plane-wave PAW DFT on slabs in the DFT code, with no zero-point terms. A learned potential proposed the structures, r²SCAN+rVV10 converged them, and any other method is a single point on those. This sort of step missed our check against measurements. Against 4 measured apparent activation energies, of silanes with silica's OH and of water with Al–CH₃, with zero-point terms added, r²SCAN+rVV10 was off by 0.27 eV on average (31% of their mean size), and too low in 2. On the same structures the error was 0.26 eV (30%) in HSE06-D3(BJ), 0.28 eV (33%) in rev-vdW-DF2, 0.48 eV (56%) in RPBE. Of 5 differences over 0.3 eV between those cases, r²SCAN+rVV10 had the right sign in 3, and was off by 0.45 eV (55%) on average. One reference was measured in supercritical CO₂, and one is our slope through two measured rates. No barrier of a metal precursor, or on a nitride, was checked. As a rough test of energies, one molecule's ligand exchanges in r²SCAN+rVV10 released this share of a whole cycle's measured heat, which includes the film's condensation: 72% for Al₂O₃. RPBE has no dispersion term, so can put a state that dispersion binds, as it does a large adsorbed molecule, far too high. The methods' agreement is therefore also counted without it."], "members": [{"member": "Cl", "note": "Its own record lists a doubt.", "r²SCAN+rVV10": 0.84, "HSE06-D3(BJ)": 0.96, "rev-vdW-DF2": 0.84, "RPBE": 1.11, "ωB97M-V": 0.86}, {"member": "NEtMe", "note": "Its own record lists a doubt.", "r²SCAN+rVV10": -0.48, "HSE06-D3(BJ)": -0.44, "rev-vdW-DF2": -0.45, "RPBE": -0.59, "ωB97M-V": -0.4}, {"member": "NMe₂", "note": "In RPBE another of its products lies lower.", "r²SCAN+rVV10": -0.4, "HSE06-D3(BJ)": -0.35, "rev-vdW-DF2": -0.37, "RPBE": -0.4, "ωB97M-V": -0.33}], "agreement": {"margin": 0.03, "all methods but RPBE": {"on_each_member's_sign": {"agree": 3, "disagree": 0}, "on_each_pair's_order": {"agree": 3, "disagree": 0}}, "all methods": {"on_each_member's_sign": {"agree": 3, "disagree": 0}, "on_each_pair's_order": {"agree": 3, "disagree": 0}}, "HSE06-D3(BJ) against r²SCAN+rVV10": {"on_each_member's_sign": {"agree": 3, "disagree": 0}, "on_each_pair's_order": {"agree": 3, "disagree": 0}, "mean_difference": 0.07, "mean_absolute_difference_as_percent_of_the_mean_size": 12.2, "mean_absolute_difference_in_changes_between_members_as_percent_of_their_mean_size": 6.1}, "rev-vdW-DF2 against r²SCAN+rVV10": {"on_each_member's_sign": {"agree": 3, "disagree": 0}, "on_each_pair's_order": {"agree": 3, "disagree": 0}, "mean_difference": 0.02, "mean_absolute_difference_as_percent_of_the_mean_size": 3.5, "mean_absolute_difference_in_changes_between_members_as_percent_of_their_mean_size": 2.3}, "ωB97M-V against r²SCAN+rVV10": {"on_each_member's_sign": {"agree": 3, "disagree": 0}, "on_each_pair's_order": {"agree": 3, "disagree": 0}, "mean_difference": 0.0567, "mean_absolute_difference_as_percent_of_the_mean_size": 9.9, "mean_absolute_difference_in_changes_between_members_as_percent_of_their_mean_size": 4.5}, "RPBE against r²SCAN+rVV10": {"on_each_member's_sign": {"agree": 3, "disagree": 0}, "on_each_pair's_order": {"agree": 3, "disagree": 0}, "mean_difference": 0.0533, "mean_absolute_difference_as_percent_of_the_mean_size": 22.1, "mean_absolute_difference_in_changes_between_members_as_percent_of_their_mean_size": 28.8}}}]}